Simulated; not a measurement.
{"formula": "Sr2CaUN4", "space_group": "P2/m", "property": "band gap", "method": {"name": "HSE06, without phonons or spin–orbit coupling, but for the values that name the coupling", "program": "dft", "known_error": "In our three tests on gaps that end in an empty f level, HSE06 without spin–orbit coupling lay 0 to 1.1 eV above the measured optical gap."}, "notes": ["The change that spin–orbit coupling makes to the gap is from HSE06 made self-consistent with it.", "Coordinates of k are in the reciprocal axes of the conventional cell.", "The remaining notes are on the crystal's structure and ground state.", "In our tests against measurement, r²SCAN bound U₂N₃ too strongly, by 0.12 to 0.15 eV per atom, though it had UN's formation energy right."], "values": {"band_gap_eV": 1.88, "gap_type": "indirect", "valence_top_at": "zone-boundary point k = (0.5, 0, −0.5)", "conduction_bottom_at": "Γ", "least_direct_gap_eV": 2.15, "least_direct_gap_at": "Γ", "band_gap_with_spin_orbit_eV": 1.86, "least_direct_gap_with_spin_orbit_eV": 1.98}, "structure": {"cell": {"a": 6.061, "b": 3.627, "c": 6.25, "beta": 108.7}, "sites": [["Sr", "1a", 0, 0, 0], ["Sr", "1e", 0.5, 0.5, 0], ["Ca", "1f", 0, 0.5, 0.5], ["U", "1g", 0.5, 0, 0.5], ["N", "2m", 0.288, 0, 0.699], ["N", "2n", 0.2802, 0.5, 0.29]], "relaxed_in": "r²SCAN", "starting_structure": "a calculated one from the Alexandria database"}, "ground_state": {"method": "r²SCAN", "program": "dft", "energy_above_hull_meV_per_atom": 24, "band_gap_eV": 1.26, "band_gap_with_spin_orbit_eV": 1.1, "magnetic_order": "none"}, "run_times": {"this_property": ["HSE06 single point with band energies, 2 runs (8 atoms): 20 s (45 k-points, bands at 2 k-points) and 86 s (120 k-points, bands at 4 k-points) on 16 vCPUs (Intel Xeon).", "HSE06+SOC single point with band energies (8 atoms, 45 k-points, bands at 2 k-points): 87 s on 16 vCPUs (Intel Xeon).", "Together these used 51 vCPU-minutes."]}}